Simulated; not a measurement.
{"formula": "Ti5Pd4Pt", "space_group": "P4/mmm", "property": "magnetic ground state among collinear orders", "method": {"name": "r²SCAN", "program": "dft", "known_error": "On metals with no moment on V to Ni or in an f shell in our tests, it told rightly whether a magnet has a net moment or is an antiferromagnet in 4 of 7, gave moments to 7 of 18 that have no magnetic order, and made weak magnets' moments several times too large. Its competing phases and elements may have used any of our builds. Put on one zero, their energies agreed within 0.13 meV per atom in nine of ten, but about one magnetic run in fifty ended in another state."}, "notes": ["The moments are spins alone, and a site's is that within a sphere whose radius is about 0.4 of its atom's shortest bond.", "A label such as Ti1 counts that element's sites, in the structure's order.", "The values with spin–orbit coupling rest on a further run, with no atom moved and the spins started along c. All the others leave it out.", "r²SCAN can give a metal moments that are too large, or that the real one lacks, and can choose the wrong order."], "caution": "Some of these results are doubtful; see the notes after them.", "structure": {"cell": {"a": 2.828, "c": 19.285}, "sites": [["Ti", "1a", 0, 0, 0], ["Ti", "2g", 0, 0, 0.1998], ["Ti", "2g", 0, 0, 0.4006], ["Pd", "2h", 0.5, 0.5, 0.1002], ["Pd", "2h", 0.5, 0.5, 0.2995], ["Pt", "1d", 0.5, 0.5, 0.5]], "relaxed_in": "r²SCAN", "starting_structure": "a calculated one from the Alexandria database"}, "values": {"magnetic_order": "antiferromagnetic", "kind_of_order_is_decided_in_this_method": false, "net_moment_μB_per_formula_unit": 0.0, "site_moments_μB": {"Ti1": [0.65, -0.65], "Ti2": [0.63, -0.63], "Ti3": [0.63, -0.63]}, "with_spin_orbit": {"sizes_of_spin_moments_μB": {"Ti": 0.63}}, "without_it_on_the_same_k_points": {"sizes_of_spin_moments_μB": {"Ti": 0.63}}, "list_of_orders": [{"order": "the ground state's order (spins opposed in all of the Ti3–Ti3 pairs at 3.83 Å, all of the Ti1–Ti2 pairs at 3.85 Å and all of the Ti2–Ti3 pairs at 3.87 Å)", "energy_meV_per_magnetic_atom": -8.0}, {"order": "spins opposed in all of the Ti3–Ti3 pairs at 3.83 Å, none of the Ti1–Ti2 pairs at 3.85 Å and all of the Ti2–Ti3 pairs at 3.87 Å", "energy_meV_per_magnetic_atom": -5.7}, {"order": "spins opposed in all of the Ti3–Ti3 pairs at 3.83 Å, all of the Ti1–Ti2 pairs at 3.85 Å and none of the Ti2–Ti3 pairs at 3.87 Å", "energy_meV_per_magnetic_atom": -5.2}, {"order": "parallel spins", "energy_meV_per_magnetic_atom": 0}]}, "ground_state": {"method": "r²SCAN", "program": "dft", "energy_above_hull_meV_per_atom": 32}, "notes_on_the_results": {"notes": ["By their coarse meshes of k-points, the list's energies can be several meV off.", "The magnetic order is undecided, since the lowest states are too close to rank with confidence. One of them has a net moment of 0.8 μB per formula unit, and the values are for another. Spins are parallel out to 2.83 Å, and opposed in all of the Ti3–Ti3 pairs at 3.84 Å and in all of the Ti1–Ti2 pairs at 3.85 Å. The spins form alternating (001) layers, 3.9 Å apart.", "This is the lowest state found from 31 collinear starts. The list's distances and energies, per Ti, are from rougher runs with fewer k-points, on the structure relaxed from parallel spins. With the two compared states relaxed and with the full k-points, this state lies 9.8 meV per Ti below parallel spins. The list leaves out further states, from −4.9 up."]}}